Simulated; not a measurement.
{"formula": "Cu3Co9O16", "space_group": "C222", "property": "band gap", "method": {"name": "HSE06, without phonons or spin–orbit coupling", "program": "dft", "known_error": "In our tests on 44 magnetic insulators of 3d metals, HSE06 missed the measured gap, mostly an edge of absorption, by 0.7 eV on average, and was usually too wide."}, "notes": ["Whether the gap is direct is judged in the zone of the magnetic cell, which is twice as large as the crystal's primitive cell and folds its bands.", "The remaining notes are on the crystal's structure and ground state.", "r²SCAN binds monovalent Cu in oxides too weakly against divalent Cu and the metal, by about 0.1 eV for each Cu atom in our test against measurement. So it makes Cu₂O unstable against CuO and Cu, though the real one is stable.", "r²SCAN+U can choose the wrong magnetic order, or give one to a crystal that really has none."], "caution": "The crystal's structure or ground state is in some doubt; see the notes after the results.", "structure": {"cell": {"a": 7.64, "b": 8.244, "c": 8.246}, "sites": [["Cu", "2a", 0, 0, 0], ["Cu", "4k", 0.25, 0.25, 0.75], ["Co", "2c", 0.5, 0, 0.5], ["Co", "8l", 0.1257, 0.3754, 0.1248], ["Co", "8l", 0.1241, 0.1256, 0.3746], ["O", "8l", 0.1238, 0.3939, 0.8939], ["O", "8l", 0.1248, 0.106, 0.6059], ["O", "8l", 0.1303, 0.3576, 0.3567], ["O", "8l", 0.1253, 0.1444, 0.1436]], "relaxed_in": "r²SCAN+U (U = 2.3 eV on Co)", "starting_structure": "a calculated one from the Materials Project"}, "values": {"band_gap_eV": 2.46, "gap_type": "indirect, but nearly direct", "least_direct_gap_eV": 2.47, "sizes_of_the_largest_moments_within_atomic_spheres_μB": {"Co": 2.48, "Cu": 0.75}}, "ground_state": {"method": "r²SCAN+U", "program": "dft", "energy_above_hull_meV_per_atom": 17, "band_gap_eV": 0.61, "magnetic_order": "antiferromagnetic"}, "notes_on_the_results": {"notes": ["The remaining notes are on the crystal's structure and ground state.", "By learned potentials' estimate, a mixture with Cu₅Co₁₉O₃₂ (structure by analogy, space group R3m), which is not calculated here, lies about 3 meV per atom below the lowest calculated mixture of competing phases. That is too little for an estimate to count, so the energy above the hull may be too low. The estimate rests on a structure that a learned potential relaxed, and DFT didn't.", "In its magnetic order, a distortion strains the crystal by up to 0.2% and shifts atoms by up to 0.02 Å, which is averaged out in the structure that is given."]}, "run_times": {"this_property": ["HSE06 single point with band energies (56 atoms, 16 k-points, bands at 4 k-points, spin-polarised): 4.5 min on 32 vCPUs (AMD EPYC)."]}}